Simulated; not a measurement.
{"formula": "MgTi4N2S", "space_group": "P-6m2", "property": "relaxed structure and formation energy", "method": {"name": "r²SCAN", "program": "dft", "known_error": "On compounds other than oxides and halides in our tests, it missed measured formation enthalpies by 0.06 eV per atom and volumes by 1.6% on average. Its competing phases and elements may have used any of our builds. Put on one zero, their energies agreed within 0.13 meV per atom in nine of ten, but about one magnetic run in fifty ended in another state."}, "notes": ["A learned potential took the relaxation's first steps, and DFT finished it. No distortion of lower symmetry was looked for, except any that an order of spins or orbitals brings, so the crystal may be unstable against one.", "The hull is built from a list of measured and predicted phases of these elements, in the same method. Most of those were relaxed by a learned potential and then loosely by DFT, which in a few left the potential's cell as it was.", "In our tests the cohesive energies of 22 transition metals missed by 0.4 eV per atom on average, and a compound carries its elements' errors in proportion.", "The states at the Fermi level are averaged over about 0.1 eV.", "A label such as Ti1 counts that element's sites, in the structure's order.", "Our list of phases has no other structure of this formula, so none was compared."], "values": {"formation_energy_eV_per_atom": -1.391, "energy_above_hull_meV_per_atom": 122, "cohesive_energy_eV_per_atom": 5.51, "band_gap_eV": 0.0, "states_at_fermi_level_per_eV_per_atom": 0.61, "unenhanced_sommerfeld_coefficient_mJ_per_K2_per_mol_of_atoms": 1.43, "density_g_per_cm3": 4.27, "volume_Å3_per_atom": 13.4, "magnetic_order": "none", "dimensions_of_bonding": 3, "is_polar": false, "nearest_neighbours_Å": {"Ti–N": 2.07, "Ti–S": 2.47, "Mg–Ti": 3.09}, "neighbours": {"Mg": "6 Ti at 3.09 Å and 6 Mg at 3.11 Å [anticuboctahedron]", "Ti1": "3 N at 2.13 Å, 3 S at 2.47 Å and 10 Ti (3 at 2.82, 6 at 3.11 and 1 at 3.38 Å) [TiN₃S₃ octahedron, angles 78 to 94°]", "Ti2": "3 N at 2.07 Å, 9 Ti (3 at 2.82 and 6 at 3.11 Å) and 3 Mg at 3.09 Å", "N": "6 Ti (3 at 2.07 and 3 at 2.13 Å)", "S": "6 Ti at 2.47 Å"}, "lowest_mixture_of_other_formulas": [{"formula": "Ti2N", "space_group": "P4_2/mnm", "share_of_atoms": 0.75, "formation_energy_eV_per_atom": -1.458, "structure_is_from": "the Materials Project"}, {"formula": "MgS", "space_group": "Fm-3m", "share_of_atoms": 0.25, "formation_energy_eV_per_atom": -1.677, "structure_is_from": "the Materials Project"}], "energy_above_that_mixture_meV_per_atom": 122}, "structure": {"cell": {"a": 3.114, "c": 12.767}, "sites": [["Mg", "1a", 0, 0, 0], ["Ti", "2g", 0, 0, 0.3676], ["Ti", "2h", "1/3", "2/3", 0.1972], ["N", "2i", "2/3", "1/3", 0.2781], ["S", "1d", "1/3", "2/3", 0.5]], "relaxed_in": "r²SCAN", "before_relaxation": {"source": "a calculated one from the Open Quantum Materials Database", "space_group": "P-6m2", "cell": {"a": 3.118, "c": 12.72}, "sites": [["Mg", "1a", 0, 0, 0], ["Ti", "2g", 0, 0, 0.367], ["Ti", "2h", "1/3", "2/3", 0.1954], ["N", "2i", "2/3", "1/3", 0.2766], ["S", "1d", "1/3", "2/3", 0.5]]}}, "notes_on_the_results": {"notes": ["Through its 3 N and 3 S, Ti1 shares a face with 1 Ti, edges with 9 Ti, and corners with 9 Ti (Ti–N/S–Ti 137 to 177°). Through its 3 N, Ti2 shares edges with 3 Ti, and corners with 9 Ti (Ti–N–Ti 97 to 177°). That count leaves out Mg.", "The formation energy is relative to hcp Mg, ω-Ti (lower in r²SCAN than its usual form), N₂ molecules and orthorhombic S₈.", "No lower state came from starting with parallel or opposed spins."]}, "run_times": {"relaxation_and_ground_state": ["The learned potential PET-MAD, first guess at the structure, which DFT may not use (8 atoms): 15 s on 4 vCPUs (AMD EPYC).", "r²SCAN single point, 10 runs (8 atoms): from 7 s (363 k-points, light settings) to 20 s (1,024 k-points) on 4 vCPUs (Intel Xeon), summing to 2.2 min.", "r²SCAN single point, 2 runs (16 atoms, 288 k-points, spin-polarised, light settings): 17 to 20 s each on 16 vCPUs (Intel Xeon).", "r²SCAN relaxation (8 atoms, 432 k-points, 7 steps): 18 s on 4 vCPUs (Intel Xeon).", "r²SCAN single point with band energies (8 atoms, 507 k-points, bands at 204 k-points): 17 s on 4 vCPUs (Intel Xeon).", "Together these used 22 vCPU-minutes."]}}